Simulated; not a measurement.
{"formula": "Rb3NaPbO4", "space_group": "P2_1/c", "property": "relaxed structure and formation energy", "method": {"name": "r²SCAN", "program": "our DFT code", "known_error": "On oxides and halides in our tests, it missed measured formation enthalpies by 0.07 eV per atom and volumes by 1% on average. Its competing phases and elements may have used any of our builds. Put on one zero, their energies agreed within 0.13 meV per atom in nine of ten, but about one magnetic run in fifty ended in another state."}, "notes": ["A learned potential took the relaxation's first steps, and DFT finished it. No distortion of lower symmetry was looked for, except any that an order of spins or orbitals brings, so the crystal may be unstable against one.", "The values with spin–orbit coupling rest on a further run, with no atom moved. All the others leave it out. In our tests on six compounds, our DFT code and VASP differed by 0.01 eV per atom on average in the coupling's effect on the formation energy.", "The hull is built from a list of measured and predicted phases of these elements, in the same method. Most of those were relaxed by a learned potential and then loosely by DFT, which in a few left the potential's cell as it was.", "Without spin–orbit coupling, which lowers free atoms of Tl, Pb, Bi and Po, the cohesive energy is too high.", "A label such as Rb1 counts that element's sites, in the structure's order.", "The formation energy is relative to bcc Rb, bcc Na, fcc Pb and O₂ molecules.", "Our list of phases has no other structure of this formula, so none was compared.", "The gap in r²SCAN is typically 20 to 30% too narrow, by our tests."], "structure": {"cell": {"a": 11.003, "b": 6.65, "c": 11.125, "beta": 111.82}, "sites": [["Rb", "4e", 0.0305, 0.1798, 0.1696], ["Rb", "4e", 0.3172, 0.6201, 0.892], ["Rb", "4e", 0.4578, 0.1097, 0.8137], ["Na", "4e", 0.1244, 0.6194, 0.1094], ["Pb", "4e", 0.2406, 0.1445, 0.9903], ["O", "4e", 0.1043, 0.1222, 0.4529], ["O", "4e", 0.2052, 0.0078, 0.8119], ["O", "4e", 0.2254, 0.5754, 0.6169], ["O", "4e", 0.4293, 0.2385, 0.5562]], "relaxed_in": "r²SCAN", "before_relaxation": {"source": "a calculated one from the Materials Project", "space_group": "P2_1/c", "cell": {"a": 11.173, "b": 6.78, "c": 11.292, "beta": 111.65}, "sites": [["Rb", "4e", 0.0337, 0.1763, 0.1717], ["Rb", "4e", 0.319, 0.6209, 0.8929], ["Rb", "4e", 0.4558, 0.1072, 0.8121], ["Na", "4e", 0.1251, 0.6194, 0.1091], ["Pb", "4e", 0.2413, 0.1426, 0.9903], ["O", "4e", 0.1045, 0.1265, 0.4547], ["O", "4e", 0.2044, 0.0058, 0.8122], ["O", "4e", 0.229, 0.5755, 0.6188], ["O", "4e", 0.4287, 0.2382, 0.5544]]}}, "values": {"formation_energy_eV_per_atom": -1.388, "energy_above_hull_meV_per_atom": 0, "cohesive_energy_eV_per_atom": 3.33, "band_gap_eV": 2.17, "gap_is_direct": true, "least_direct_gap_eV": 2.17, "density_g_per_cm3": 4.84, "volume_Å3_per_atom": 20.99, "magnetic_order": "none", "formation_energy_with_spin_orbit_eV_per_atom": -1.369, "band_gap_with_spin_orbit_eV": 2.18, "least_direct_gap_with_spin_orbit_eV": 2.18, "dimensions_of_bonding": 3, "is_polar": false, "nearest_neighbours_Å": {"Pb–O": 2.08, "Na–O": 2.26, "Rb–O": 2.75}, "neighbours": {"Rb1": "7 O at 2.87 to 3.45 Å and 2 Na at 3.22 and 3.25 Å [1 more O at 4.04 Å]", "Rb2": "6 O (5 at 2.75 to 3.12 and 1 at 3.64 Å), 1 Na at 3.52 Å and 1 Pb at 3.55 Å [1 more O at 4.25 Å]", "Rb3": "5 O at 2.85 to 3.29 Å", "Na": "4 O at 2.26 to 2.35 Å [NaO₄, with angles of 89 to 123°]", "Pb": "4 O (3 at 2.08 and 1 at 2.09 Å) [PbO₄ tetrahedron, angles 106 to 115°]", "O1": "1 Pb at 2.09 Å, 2 Na at 2.32 and 2.35 Å and 4 Rb at 2.97 to 3.35 Å", "O2": "1 Pb at 2.08 Å, 1 Na at 2.26 Å and 4 Rb (2 at 2.85, 1 at 2.87 and 1 at 2.95 Å)", "O3": "1 Pb at 2.08 Å, 1 Na at 2.30 Å and 5 Rb at 2.86 to 3.64 Å", "O4": "1 Pb at 2.08 Å and 5 Rb at 2.75 to 3.00 Å"}, "shortest_distances_of_other_pairs_Å": {"Na–Na": 3.32, "Rb–Rb": 3.75, "Na–Pb": 3.82}, "lowest_mixture_of_other_formulas": [{"formula": "Rb4PbO4", "space_group": "P-1", "share_of_atoms": 0.75, "formation_energy_eV_per_atom": -1.358, "structure_is_from": "the Materials Project"}, {"formula": "Na6PbO5", "space_group": "I4mm", "share_of_atoms": 0.167, "formation_energy_eV_per_atom": -1.433, "structure_is_from": "the Materials Project"}, {"formula": "Na2PbO3", "space_group": "C2/c", "share_of_atoms": 0.083, "formation_energy_eV_per_atom": -1.494, "structure_is_from": "the Materials Project"}], "energy_above_that_mixture_meV_per_atom": -6}, "notes_on_the_results": {"notes": ["Through its 4 O, Na shares an edge with 1 Na, and corners with 4 Pb. Through its 4 O, Pb shares corners with 4 Na. That count leaves out Rb.", "The relaxed crystal is itself among the listed phases, one from the Materials Project, and the Materials Project or the COD lists a sample in its space group.", "No moments survive from a start with parallel spins.", "The band gap is direct, at Γ. The valence bands are as high at a point near k = (0.01, 0.13, −0.01), to within 0.01 eV. Here k is in the reciprocal axes of the conventional cell."]}, "run_times": {"relaxation_and_ground_state": ["The learned potential PET-MAD, first guess at the structure, which DFT may not use (36 atoms): 13 s on 4 vCPUs (AMD EPYC).", "Our DFT code, r²SCAN single point, 2 runs (36 atoms): 15 s (12 k-points, spin-polarised) and 19 s (54 k-points) on 16 vCPUs (AMD EPYC).", "Our DFT code, r²SCAN single point (36 atoms, 12 k-points): 16 s on 4 vCPUs (AMD EPYC).", "Our DFT code, r²SCAN relaxation (36 atoms, 12 k-points, 4 steps): 16 s on 16 vCPUs (AMD EPYC).", "Our DFT code, r²SCAN single point with band energies, 3 runs (36 atoms, 12 k-points): from 14 s (bands at 15 k-points) to 47 s (bands at 46 k-points) on 16 vCPUs, summing to 77 s.", "Our DFT code, r²SCAN+SOC single point with band energies (36 atoms, 12 k-points, bands at 15 k-points): 43 s on 16 vCPUs (AMD EPYC).", "Together these used 47 vCPU-minutes."]}}